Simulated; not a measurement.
{"formula": "La3Fe2Al3", "space_group": "C2/m", "property": "plasma frequency and Fermi velocity", "method": {"name": "r²SCAN", "program": "The DFT code and BoltzTraP2 26.3.1", "known_error": "In our tests on 28 metals, its plasma frequencies missed the measured ones by 13% in the median and were mostly too high, most of all in the magnets Fe and FeSn, at 1.7 and 2.6 times the measured."}, "notes": ["BoltzTraP2 interpolated the bands from 2240 irreducible k-points. The sums over the Fermi surface are at 300 K, without spin–orbit coupling. The plasma frequency is Drude's, unscreened. All electrons are taken to have one mean free path λ, which isn't calculated. Correlations that make electrons heavier are left out.", "These are the figures of the magnetic order that is given, and can change much with that order.", "The remaining notes are on the crystal's structure and ground state.", "r²SCAN puts the magnetic metals Cr, Fe and Co too low in energy beside many of their compounds, so one that has been made can seem unstable, most of all where that element is among its competing phases.", "r²SCAN can give a metal moments that are too large, or that the real one lacks, and can choose the wrong order."], "values": {"plasma_frequency_eV": 2.24, "rms_fermi_velocity_1e5_m_per_s": 2.82, "resistivity_times_mean_free_path_1e-16_ohm_m2": 30.8, "lowest_plasma_frequency_eV": 2.1, "highest_plasma_frequency_eV": 2.42, "resistivity_times_mean_free_path_along_best_axis_1e-16_ohm_m2": 26.7, "resistivity_times_mean_free_path_along_worst_axis_1e-16_ohm_m2": 35.0, "spin_polarisation_of_current_percent": -14}, "structure": {"cell": {"a": 17.03, "b": 4.291, "c": 5.171, "beta": 95.78}, "sites": [["La", "2a", 0, 0, 0], ["La", "4i", 0.1568, 0, 0.5553], ["Fe", "4i", 0.2205, 0, 0.0646], ["Al", "2d", 0, 0.5, 0.5], ["Al", "4i", 0.3594, 0, 0.9539]], "relaxed_in": "r²SCAN", "starting_structure": "a guess, made by putting other elements into a known structure and scaling its cell"}, "ground_state": {"method": "r²SCAN", "program": "dft", "energy_above_hull_meV_per_atom": 142, "magnetic_order": "ferromagnetic"}, "notes_on_the_results": {"notes": ["The plasma frequency is 2.42 eV at 18° from c, 2.19 along b and 2.10 at 18° from the normal to the bc plane, with a root mean square of 2.24.", "The resistivity times λ is 26.7 × 10⁻¹⁶ Ω m² at 12° from c, 31.8 along b and 35.0 at 12° from the normal to the bc plane, with a harmonic mean of 30.8.", "The mean plasma frequency is 1.47 eV for the majority spin and 1.69 eV for the minority spin, which add in squares. In these sums the two spins have 0.21 and 0.36 states per eV and atom, with root-mean-square velocities of 3.04 and 2.69 × 10⁵ m/s. With one relaxation time, the current's spin polarisation is 14%, in favour of the minority spin."]}, "run_times": {"this_property": ["r²SCAN single point with band energies, 9 runs (8 atoms, 576 k-points, spin-polarised): from 35 s (bands at 113 k-points) to 49 s (bands at 747 k-points) on 16 vCPUs (AMD EPYC), summing to 6.3 min.", "BoltzTraP2, band interpolation and Boltzmann transport, 4 runs (8 atoms): from 4 s (13 bands, 295 irreducible k-points) to 22 s (13 bands, 2,240 irreducible k-points) on 4 vCPUs (Intel Xeon), summing to 40 s.", "Together these used 1.7 vCPU-hours."]}}